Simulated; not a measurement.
{"formula": "La2Pt3Al5", "space_group": "Ibam", "property": "relaxed structure and formation energy", "method": {"name": "r²SCAN", "program": "dft", "known_error": "On alloys and other crystals with few anions or none in our tests, it missed measured formation enthalpies by 0.05 eV per atom and volumes by 1.5% on average. Its competing phases and elements may have used any of our builds. Put on one zero, their energies agreed within 0.13 meV per atom in nine of ten, but about one magnetic run in fifty ended in another state."}, "notes": ["A learned potential took the relaxation's first steps, and DFT finished it. No distortion of lower symmetry was looked for, except any that an order of spins or orbitals brings, so the crystal may be unstable against one.", "The values with spin–orbit coupling rest on a further run, with no atom moved. All the others leave it out.", "The hull is built from a list of measured and predicted phases of these elements, in the same method. Most of those were relaxed by a learned potential and then loosely by DFT, which in a few left the potential's cell as it was.", "In our tests the cohesive energies of 22 transition metals missed by 0.4 eV per atom on average, and a compound carries its elements' errors in proportion.", "The states at the Fermi level are averaged over about 0.1 eV.", "A label such as Pt1 counts that element's sites, in the structure's order.", "The formation energy is relative to double hcp La, fcc Pt and fcc Al.", "Our list of phases has no other structure of this formula, so none was compared."], "values": {"formation_energy_eV_per_atom": -1.069, "energy_above_hull_meV_per_atom": 13, "cohesive_energy_eV_per_atom": 5.36, "band_gap_eV": 0.0, "states_at_fermi_level_per_eV_per_atom": 0.5, "unenhanced_sommerfeld_coefficient_mJ_per_K2_per_mol_of_atoms": 1.17, "density_g_per_cm3": 8.44, "volume_Å3_per_atom": 19.63, "magnetic_order": "none", "formation_energy_with_spin_orbit_eV_per_atom": -1.062, "band_gap_with_spin_orbit_eV": 0.0, "states_at_fermi_level_with_spin_orbit_per_eV_per_atom": 0.48, "dimensions_of_bonding": 3, "is_polar": false, "nearest_neighbours_Å": {"Pt–Al": 2.53, "La–Pt": 3.19}, "neighbours": {"La": "3 Pt (2 at 3.19 and 1 at 3.34 Å) and 10 Al at 3.22 to 3.43 Å", "Pt1": "6 Al (4 at 2.53 and 2 at 2.81 Å) and 2 Pt at 2.94 Å", "Pt2": "5 Al (1 at 2.53, 2 at 2.56 and 2 at 2.58 Å) and 3 La (2 at 3.19 and 1 at 3.34 Å)", "Al1": "4 Pt at 2.56 Å, 2 Al at 2.94 Å and 4 La at 3.30 Å", "Al2": "3 Pt (2 at 2.58 and 1 at 2.81 Å), 4 Al (2 at 2.69 and 2 at 2.94 Å) and 4 La (2 at 3.33 and 2 at 3.43 Å)", "Al3": "3 Pt at 2.53 Å, 2 Al at 2.69 Å and 4 La (1 at 3.22, 2 at 3.23 and 1 at 3.42 Å)"}, "lowest_mixture_of_other_formulas": [{"formula": "LaPtAl2", "space_group": "Cmcm", "share_of_atoms": 0.457, "formation_energy_eV_per_atom": -1.019, "structure_is_by_analogy": true}, {"formula": "LaPt3Al5", "space_group": "Pnma", "share_of_atoms": 0.386, "formation_energy_eV_per_atom": -1.117, "structure_is_by_analogy": true}, {"formula": "La3Pt4Al4", "space_group": "Immm", "share_of_atoms": 0.157, "formation_energy_eV_per_atom": -1.185, "structure_is_from": "Alexandria"}], "energy_above_that_mixture_meV_per_atom": 13}, "structure": {"cell": {"a": 10.597, "b": 12.6, "c": 5.88}, "sites": [["La", "8j", 0.2268, 0.3643, 0], ["Pt", "4a", 0, 0, 0.25], ["Pt", "8j", 0.1107, 0.6373, 0], ["Al", "4b", 0.5, 0, 0.25], ["Al", "8g", 0, 0.2231, 0.25], ["Al", "8j", 0.1542, 0.0998, 0]], "relaxed_in": "r²SCAN", "before_relaxation": {"source": "a guess, made by putting other elements into another crystal's structure, and relaxing or resizing it with learned potentials", "space_group": "Ibam", "cell": {"a": 10.603, "b": 12.123, "c": 6.13}, "sites": [["La", "8j", 0.2401, 0.3677, 0], ["Pt", "4a", 0, 0, 0.25], ["Pt", "8j", 0.1186, 0.631, 0], ["Al", "4b", 0.5, 0, 0.25], ["Al", "8g", 0, 0.2383, 0.25], ["Al", "8j", 0.1449, 0.1051, 0]]}}, "notes_on_the_results": {"notes": ["No lower state came from starting with parallel spins."]}, "run_times": {"relaxation_and_ground_state": ["The learned potential PET-MAD, first guess at the structure, which DFT may not use (20 atoms): 13 s on 4 vCPUs (AMD EPYC).", "r²SCAN single point, 2 runs (20 atoms): 17 s (96 k-points, light settings) and 25 s (24 k-points, spin-polarised) on 4 vCPUs (AMD EPYC).", "r²SCAN single point, 3 runs (20 atoms): from 13 s to 13 s (both of those: 96 k-points, spin-polarised, light settings) on 16 vCPUs (AMD EPYC), summing to 39 s.", "r²SCAN relaxation (20 atoms, 96 k-points, 10 steps): 27 s on 16 vCPUs (AMD EPYC).", "r²SCAN single point with band energies (20 atoms, 144 k-points, bands at 116 k-points): 20 s on 16 vCPUs (AMD EPYC).", "r²SCAN single point with density of states (20 atoms, 45 k-points, 360-point k-mesh for the density of states): 11 s on 16 vCPUs (AMD EPYC).", "r²SCAN+SOC single point with density of states (20 atoms, 45 k-points, 360-point k-mesh for the density of states): 49 s on 16 vCPUs (AMD EPYC).", "Together these used 43 vCPU-minutes."]}}